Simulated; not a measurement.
{"layers_of": "Br", "formula": "Br", "series": "Only the coverage changes.", "face": "Al₃Ta(110)", "about": "Part of a network of reactions for the thermal atomic layer deposition of Al3Ta on itself. The slab was cut from the crystal at rev-vdW-DF2's lattice (a = 3.846, c = 8.550 Å), and is 8.1 Å thick, with its lowest 57% of atoms held and Al outermost. In rev-vdW-DF2 it had the lowest surface energy of 23 endings of 9 low-index faces that aren't polar, each in its smallest cell, at chemical potentials midway between those of the film's equilibria with its two neighbouring solids. In rev-vdW-DF2's tests of this slab with Cl, CO and an adatom, a finer k-mesh than the energies' moved an energy of adsorption by up to 0.01 eV (0.7%), a wider cell (where the site was the same) by 0.01 eV (0.6%), and more held layers by 0.04 eV (2.3%), where the percentages are of those energies' mean size.", "method": "Plane-wave PAW DFT in our DFT code. rev-vdW-DF2 made the structures and vibrations, from starts that learned potentials proposed, and r²SCAN+rVV10, optB88-vdW and RPBE are single points on those structures. optB88-vdW is close kin to rev-vdW-DF2, so their agreement shows little. RPBE has no dispersion, so it binds large fragments too weakly, to the slab and to each other. A star marks what is adsorbed. Energies are electronic, with no zero-point energy unless they say so. PET-MAD ran with D3 dispersion. The slab is Al66Ta18, with its lowest 48 atoms held, in a cell of 1.40 nm² by 25 Å, with a dipole correction. Its k-mesh is 2×2 shifted for structures and 3×3 for energies, which are extrapolated from a Gaussian smearing of 0.2 eV. Each energy had a search for lower electronic states. rev-vdW-DF2's also tested for a magnet, and the other methods have spin only where it found one. Each layer is the lowest that was found with every copy whole and touching the slab, and with no atom of the slab over about 1.8 Å from its site. It has to repeat with the cell, so an order that doesn't fit is missed. Copies may not come within bonding distance, of about 1.25 single bonds, except by metal, Si or B atoms, or as bare P. Nothing here tests a layer against breaking up, or against a compound of the film.", "known_errors": ["Against 9 binding energies of H, O and small molecules on Ru, Rh and Ir, derived from measurements, the mean absolute error was 0.33 eV (29% of the mean size) in rev-vdW-DF2, 0.49 (43%) in r²SCAN+rVV10, 0.33 (29%) in optB88-vdW and 0.29 (25%) in RPBE. In rev-vdW-DF2, all of them were too strong. RPBE's error is mostly that of NH₃ and two alkanes, which it binds too weakly or not at all. In rev-vdW-DF2, 7 differences between them of over 0.2 eV (0.61 on average) were 25% off, and 100% had the right sign. So rev-vdW-DF2 missed our pass mark (0.2 eV and 25%, with differences under 50% off and 85% right in sign). Trends between faces are barely tested. No measured case had a halogen, a precursor or a large ligand, or was on Mo or a compound.", "Against the 7 densest layers seen in vacuum on Ru and Rh, the mean absolute error was 0.10 of a layer (17% of the mean size) in rev-vdW-DF2, 0.14 (23%) in r²SCAN+rVV10, 0.10 (17%) in optB88-vdW and 0.08 (14%) in RPBE. Ours end where one more molecule binds by under 30 kT, partly at assumed temperatures, and Cl's and Br's were 56% and 31% too dense in rev-vdW-DF2, though slow sticking may limit the measured ones. Against 2 measured falls of binding with coverage on Ru, the mean absolute error was 0.18 eV (41% of the mean size) in rev-vdW-DF2, 0.15 (34%) in r²SCAN+rVV10, 0.18 (40%) in optB88-vdW and 0.07 (16%) in RPBE. So rev-vdW-DF2 met our pass mark (20% in the layers, and 0.2 eV and 50% in the falls). No measured case was of a large ligand, or on Mo or a compound.", "For 42 random fragments and faces, a search twice as long from another seed differed by 0.010 eV a copy on average over 216 counts (4% of their mean change with coverage), and 0.24 at worst, where no atom of the slab had moved by over 0.8 Å. Where one had, it was 0.037 eV a copy on average over 69 counts (11% of their mean change with coverage), and 0.23 at worst.", "In 54 random cases with no spin in the narrower cells, VASP's r²SCAN+rVV10 gave the changes in a copy's mean energy with coverage within 0.011 eV of this program's on average (2.4% of their mean size), and 0.05 eV at worst."], "search": "At each count the learned potential PET-MAD began 64 to 96 relaxations, of ordered and random arrangements and of changes to the lowest. Another learned potential also ranked the lowest, with short anneals. DFT relaxed up to 4 of each count, and a lower one may exist.", "reaction": "½ Br2(g) → Br*", "how_to_read": "A further copy's energy is the mean for those added since the row before. Structures have z from the clean slab's highest atom. Only the last listed copy vibrates, with everything else still, and it needn't be a typical one.", "clean_face_in_rev-vdW-DF2": {"sides_Å": [[10.88, 0.0], [-2.72, 12.82]], "repeats_of_its_smallest_cell": 6, "work_function_eV": 4.01, "highest_atoms_Å": "Ta 2.72 0.00 -1.26; Ta 8.16 0.00 -1.26; Ta 5.44 4.28 -1.26; Ta 0.00 4.27 -1.26; Ta 2.72 8.55 -1.26; Ta 8.16 8.55 -1.26; Al 5.44 0.00 -1.05; Al 0.00 0.00 -1.05; Al 8.16 4.28 -1.05; Al 2.72 4.27 -1.05; Al 5.44 8.55 -1.05; Al 0.00 8.55 -1.05; Al 6.80 2.14 0.00; Al 1.36 2.14 0.00; Al -1.36 6.41 0.00; Al 4.08 6.41 0.00; Al 6.80 10.69 0.00; Al 1.36 10.69 0.00; Al 4.08 2.14 0.00; Al 9.52 2.14 0.00; Al 6.80 6.41 0.00; Al 1.36 6.41 0.00; Al 4.08 10.69 0.00; Al -1.36 10.69 0.00"}, "layers": [{"copies": 1, "per_nm²": 0.7, "each_further_copy_eV": {"rev-vdW-DF2": -2.17, "r²SCAN+rVV10": -2.29, "optB88-vdW": -2.21, "RPBE": -1.92, "range": "0.37 eV, 17% of their mean size (0.12 eV without RPBE)", "signs": "agree"}, "in_rev-vdW-DF2": {"copies_by_their_bonds": {"Br to 2 Al": 1}, "bonds_to_the_slab_Å": {"Br–Al": "2.58"}, "mean_bader_charge_e": -0.81, "work_function_eV": 4.29, "largest_move_of_a_slab_atom_Å": 0.09, "the_last_copy's_wavenumbers_cm-1": "46 55 139", "structure_Å": "Br 5.44 10.42 2.26"}}, {"copies": 4, "per_nm²": 2.9, "each_further_copy_eV": {"rev-vdW-DF2": -2.06, "r²SCAN+rVV10": -2.17, "optB88-vdW": -2.1, "RPBE": -1.77, "range": "0.40 eV, 20% of their mean size (0.11 eV without RPBE)", "signs": "agree"}, "mean_of_all_copies_eV": {"rev-vdW-DF2": -2.09, "r²SCAN+rVV10": -2.2, "optB88-vdW": -2.13, "RPBE": -1.81}, "in_rev-vdW-DF2": {"copies_by_their_bonds": {"Br to 2 Al": 4}, "bonds_to_the_slab_Å": {"Br–Al": "2.55 to 2.57"}, "to_the_nearest_other_copy_Å": "3.92 to 5.00", "mean_bader_charge_e": -0.8, "work_function_eV": 4.83, "largest_move_of_a_slab_atom_Å": 0.1, "the_last_copy's_wavenumbers_cm-1": "53 63 145", "structure_Å": "Br 5.45 10.46 2.25; Br 0.00 10.54 2.23; Br 5.43 1.82 2.23; Br 0.00 6.62 2.22"}}, {"copies": 6, "per_nm²": 4.3, "each_further_copy_eV": {"rev-vdW-DF2": -1.95, "r²SCAN+rVV10": -2.06, "optB88-vdW": -1.99, "RPBE": -1.63, "range": "0.43 eV, 23% of their mean size (0.11 eV without RPBE)", "signs": "agree"}, "mean_of_all_copies_eV": {"rev-vdW-DF2": -2.04, "r²SCAN+rVV10": -2.15, "optB88-vdW": -2.08, "RPBE": -1.75}, "in_rev-vdW-DF2": {"copies_by_their_bonds": {"Br to 2 Al": 6}, "bonds_to_the_slab_Å": {"Br–Al": "2.54 to 2.56"}, "to_the_nearest_other_copy_Å": "3.96 to 4.70", "mean_bader_charge_e": -0.79, "work_function_eV": 5.02, "largest_move_of_a_slab_atom_Å": 0.09, "the_last_copy's_wavenumbers_cm-1": "51 65 146", "structure_Å": "Br 2.72 6.27 2.23; Br 0.00 10.43 2.23; Br 8.16 2.31 2.21; Br 8.16 6.27 2.23; Br 5.44 10.43 2.23; Br 2.72 2.31 2.21"}}, {"copies": 8, "per_nm²": 5.7, "each_further_copy_eV": {"rev-vdW-DF2": -1.49, "r²SCAN+rVV10": -1.61, "optB88-vdW": -1.56, "RPBE": -1.05, "range": "0.56 eV, 39% of their mean size (0.12 eV without RPBE)", "signs": "agree"}, "mean_of_all_copies_eV": {"rev-vdW-DF2": -1.9, "r²SCAN+rVV10": -2.02, "optB88-vdW": -1.95, "RPBE": -1.58}, "in_rev-vdW-DF2": {"copies_by_their_bonds": {"Br to 2 Al": 6, "Br to 1 Al": 2}, "bonds_to_the_slab_Å": {"Br–Al": "2.34 to 2.66"}, "to_the_nearest_other_copy_Å": "3.50 to 4.33", "mean_bader_charge_e": -0.76, "work_function_eV": 5.44, "largest_move_of_a_slab_atom_Å": 0.24, "the_last_copy_is_bonded": "Br to 2 Al", "the_last_copy's_wavenumbers_cm-1": "50 94 162", "structure_Å": "Br 0.00 10.50 2.21; Br 0.35 1.65 2.21; Br 5.43 10.64 2.19; Br 7.84 2.61 2.18; Br 2.36 5.91 2.19; Br -1.36 6.40 2.53; Br 4.09 2.14 2.52; Br 5.75 6.77 2.20"}}, {"copies": 10, "per_nm²": 7.2, "mean_of_all_copies_eV": {"rev-vdW-DF2": -1.91, "r²SCAN+rVV10": -2.01, "optB88-vdW": -1.96, "RPBE": -1.52}, "in_rev-vdW-DF2": {"copies_by_their_bonds": {"Br to 2 Al": 8, "Br to 2 Al and 1 Ta": 1, "Br to 1 Al": 1}, "bonds_to_the_slab_Å": {"Br–Al": "2.34 to 2.94", "Br–Ta": "2.71"}, "to_the_nearest_other_copy_Å": "3.32 to 3.75", "mean_bader_charge_e": -0.76, "work_function_eV": 5.25, "largest_move_of_a_slab_atom_Å": 1.6, "the_last_copy_is_bonded": "Br to 2 Al", "the_last_copy's_wavenumbers_cm-1": "50 88 162", "structure_Å": "Br 2.73 9.83 0.97; Br -0.57 10.71 2.47; Br -0.04 1.49 2.18; Br 6.04 10.75 2.47; Br 7.56 2.88 2.28; Br 2.74 12.68 2.68; Br 2.38 6.14 2.21; Br -1.29 6.59 2.53; Br 3.26 2.66 2.28; Br 5.80 6.84 2.21"}}, {"copies": 11, "per_nm²": 7.9, "mean_of_all_copies_eV": {"rev-vdW-DF2": -1.91, "r²SCAN+rVV10": -2.02, "optB88-vdW": -1.97, "RPBE": -1.49}, "in_rev-vdW-DF2": {"copies_by_their_bonds": {"Br to 2 Al": 8, "Br to 2 Al and 1 Ta": 2, "Br to 1 Al": 1}, "bonds_to_the_slab_Å": {"Br–Al": "2.35 to 2.70", "Br–Ta": "2.67"}, "to_the_nearest_other_copy_Å": "3.31 to 3.75", "mean_bader_charge_e": -0.77, "work_function_eV": 4.97, "largest_move_of_a_slab_atom_Å": 1.42, "the_last_copy_is_bonded": "Br to 2 Al", "the_last_copy's_wavenumbers_cm-1": "62 86 161", "structure_Å": "Br 5.43 5.42 0.98; Br 0.01 11.68 0.98; Br 3.16 10.95 2.44; Br 2.28 6.15 2.44; Br 8.59 6.03 2.40; Br 7.73 11.07 2.40; Br 5.47 8.25 2.69; Br -0.03 8.85 2.69; Br 2.37 2.49 2.22; Br 9.52 2.14 2.53; Br 5.80 1.79 2.22"}}, {"copies": 12, "per_nm²": 8.6, "mean_of_all_copies_eV": {"rev-vdW-DF2": -1.82, "r²SCAN+rVV10": -1.93, "optB88-vdW": -1.88, "RPBE": -1.38}, "in_rev-vdW-DF2": {"copies_by_their_bonds": {"Br to 2 Al": 7, "Br to 1 Al": 2, "Br to 2 Al and 1 Ta": 2, "Br to 1 Al and 1 Ta": 1}, "bonds_to_the_slab_Å": {"Br–Al": "2.35 to 2.79", "Br–Ta": "2.66 to 2.97"}, "to_the_nearest_other_copy_Å": "3.31 to 3.77", "mean_bader_charge_e": -0.76, "work_function_eV": 5.11, "largest_move_of_a_slab_atom_Å": 1.67, "the_last_copy_is_bonded": "Br to 1 Al", "the_last_copy's_wavenumbers_cm-1": "44 61 171", "structure_Å": "Br 2.92 11.25 2.16; Br 5.55 5.77 3.27; Br 8.08 7.34 1.03; Br -0.48 10.36 2.26; Br 5.91 1.92 2.48; Br 10.53 1.52 2.30; Br 8.53 4.33 2.64; Br 2.61 3.98 2.66; Br 0.44 6.76 2.30; Br 2.78 1.13 0.97; Br 3.56 7.98 1.59; Br 6.62 10.61 2.52"}}, {"copies": 13, "per_nm²": 9.3, "mean_of_all_copies_eV": {"rev-vdW-DF2": -1.74, "r²SCAN+rVV10": -1.84, "optB88-vdW": -1.78, "RPBE": -1.27}, "in_rev-vdW-DF2": {"copies_by_their_bonds": {"Br to 2 Al": 8, "Br to 2 Al and 1 Ta": 3, "Br to 1 Al": 2}, "bonds_to_the_slab_Å": {"Br–Al": "2.37 to 2.62", "Br–Ta": "2.67 to 2.90"}, "to_the_nearest_other_copy_Å": "3.29 to 3.46", "mean_bader_charge_e": -0.77, "work_function_eV": 5.14, "largest_move_of_a_slab_atom_Å": 1.6, "the_last_copy_is_bonded": "Br to 2 Al", "the_last_copy's_wavenumbers_cm-1": "92 163 168", "structure_Å": "Br 8.16 11.86 2.00; Br 2.72 11.83 2.04; Br 5.46 2.41 3.08; Br -0.03 2.42 3.08; Br -0.02 9.88 2.16; Br 8.16 1.03 1.45; Br 5.07 6.61 2.49; Br 0.36 6.61 2.49; Br 8.16 7.41 0.99; Br 5.46 9.89 2.18; Br 8.16 4.54 2.65; Br 0.00 14.05 0.99; Br 2.72 4.31 2.56"}}, {"copies": 14, "per_nm²": 10.0, "mean_of_all_copies_eV": {"rev-vdW-DF2": -1.65, "r²SCAN+rVV10": -1.76, "optB88-vdW": -1.7, "RPBE": -1.17}, "in_rev-vdW-DF2": {"copies_by_their_bonds": {"Br to 2 Al": 6, "Br to 1 Al": 4, "Br to 2 Al and 1 Ta": 4}, "bonds_to_the_slab_Å": {"Br–Al": "2.35 to 2.58", "Br–Ta": "2.79"}, "to_the_nearest_other_copy_Å": "3.38 to 3.44", "mean_bader_charge_e": -0.76, "work_function_eV": 5.41, "largest_move_of_a_slab_atom_Å": 1.56, "the_last_copy_is_bonded": "Br to 2 Al and 1 Ta", "the_last_copy's_wavenumbers_cm-1": "117 146 161", "structure_Å": "Br 2.65 3.14 2.08; Br 8.09 3.14 2.08; Br 7.89 6.48 3.16; Br 2.46 6.48 3.17; Br 2.45 10.63 3.16; Br 7.89 10.62 3.16; Br 10.81 1.14 2.07; Br 5.37 1.14 2.07; Br 5.22 8.55 2.53; Br -0.22 8.55 2.53; Br -0.27 11.85 1.25; Br 5.18 11.85 1.25; Br -0.26 5.25 1.25; Br 5.17 5.25 1.25"}}], "denser_layers": "With 15 copies DFT's relaxations left no such layer: one of the slab's atoms left its site (1 start). So the last row is where the search ended, and a real layer may saturate before or after it.", "unevenness": "In rev-vdW-DF2 these counts lie above patches of a thinner and a denser layer: 8 (0.54 eV a cell), 10 (0.24 eV a cell). Either the copies gather into islands, or the denser layer rebuilds the face, or the cell or the search missed a lower arrangement.", "lower_structures": ["In rev-vdW-DF2, with 13 in the cell, a start in which one of the slab's atoms left its site ended 0.18 eV a cell lower, so that layer is at best metastable."], "whether_the_methods_agree_on_further_copies": {"margin_eV": 0.05, "on_each_member's_sign": {"agree": 4, "disagree": 0}, "on_each_pair's_order": {"agree": 6, "disagree": 0}}, "doubts": ["Some of these results are doubtful; see the notes after them."], "notes_on_the_results": {"doubts": ["With 10, 11, 12, 13, 14 in the cell, atoms of the slab move by up to 1.7 Å, which the listed structures don't show. So those energies include a lifting of atoms or a rebuilding of the face, which wasn't searched for itself. They can lie several eV a cell above the lowest, so no further copy's energy is listed between such a row and the next."]}, "run_times": ["a search for a fragment's layers with the learned potential PET-MAD (100 atoms): 2,437 s on 16 vCPUs (AMD EPYC).", "anneals by molecular dynamics, and relaxations with a learned potential, and not DFT, 10 runs (85 to 99 atoms): 85 to 129 s each on one shared H100.", "relaxations with a learned potential, and not DFT, 10 runs (85 to 99 atoms): 1 to 3 s each on one shared H100.", "rev-vdW-DF2 relaxation of a slab in our DFT code, 35 runs (84 to 99 atoms): 35 to 1,014 s each on 16 vCPUs (AMD EPYC, Intel Xeon).", "rev-vdW-DF2 single point on a slab in our DFT code, with a search for lower electronic states, 11 runs (84 to 98 atoms): 18 to 456 s each on 16 vCPUs (AMD EPYC).", "r²SCAN+rVV10 single point on a slab in our DFT code, with a search for lower electronic states, 10 runs (84 to 98 atoms): 126 to 296 s each on 16 vCPUs (AMD EPYC, Intel Xeon).", "optB88-vdW single point on a slab in our DFT code, with a search for lower electronic states, 10 runs (84 to 98 atoms): 29 to 79 s each on 16 vCPUs (AMD EPYC).", "RPBE single point on a slab in our DFT code, with a search for lower electronic states, 10 runs (84 to 98 atoms): 28 to 66 s each on 16 vCPUs (AMD EPYC).", "rev-vdW-DF2 force constants of an adsorbate by finite differences in our DFT code, 9 runs (85 to 98 atoms): 95 to 205 s each on 16 vCPUs (AMD EPYC)."]}